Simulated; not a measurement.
{"formula": "Rb3Sc3ZrSe8", "space_group": "R-3m", "property": "refractive index and optical absorption", "method": {"name": "r²SCAN+rVV10 by independent particles, moved to HSE06's gap, without excitons, local fields, phonons or spin–orbit coupling", "program": "dft", "known_error": "In our tests on 54 crystals with direct gaps over 1.2 eV, it missed the refractive index measured below the gap by 3% on average, while Abbe numbers were about a quarter too high, and absorption near the edge was often only half the measured."}, "notes": ["The onsets share the error of HSE06's gap. In our tests on 150 semiconductors to which it gave 1 to 4 eV, HSE06 missed the measured gap by 0.3 eV on average, and was up to about 1 eV too narrow in ionic ones.", "The remaining notes are on the crystal's structure and ground state.", "The gap in r²SCAN+rVV10 is typically 20 to 30% too narrow, by our tests."], "caution": "Some of these results are doubtful; see the notes after them.", "structure": {"cell": {"a": 7.844, "c": 24.005}, "sites": [["Rb", "9d", 0.5, 0, 0.5], ["Sc", "9e", 0.5, 0, 0], ["Zr", "3a", 0, 0, 0], ["Se", "6c", 0, 0, 0.2711], ["Se", "18h", 0.1665, 0.8335, 0.0627]], "relaxed_in": "r²SCAN+rVV10", "starting_structure": "a calculated one from the Alexandria database"}, "values": {"refractive_index_at_long_wavelengths": 2.48, "electronic_permittivity": 6.13, "refractive_index_at_589_nm": 2.84, "refractive_index_at_589_nm_by_polarisation": {"across c": 3.0, "along c": 2.48}, "birefringence_at_long_wavelengths": 0.247, "birefringence_at_589_nm": 0.516, "abbe_number": null, "onset_of_direct_absorption_at_1_per_μm_eV": 2.06, "onset_above_band_gap_eV": 0.21, "onset_of_direct_absorption_at_10_per_μm_eV": 2.75, "direct_absorption_at_589_nm_per_μm": 1.4, "efficiency_of_an_ideal_solar_cell_0.5_μm_thick_by_direct_absorption_percent": 18.9}, "ground_state": {"method": "r²SCAN+rVV10", "program": "dft", "energy_above_hull_meV_per_atom": 1, "magnetic_order": "none"}, "notes_on_the_results": {"notes": ["Every transition is moved up by 0.51 eV, which makes the least direct gap 1.85 eV, as in HSE06. That is also its band gap.", "The transition across r²SCAN+rVV10's least direct gap, at Γ, is weak: its Kane energy 2|p|²/m is 0.04 eV, as a mean over polarisations (0.06 across c and 0.00 along c). That is summed over the 2 transitions within about 0.03 eV of the lowest. The first transition at that point whose mean Kane energy is 1 eV or more lies 0.84 eV higher.", "Some polarisation reaches 1 per μm at 2.03 eV, and at 2.73 eV all of them do, a spread of 0.71 eV. By axis, it is first reached at 2.03 eV across c and 2.73 eV along c.", "Up to 9 eV, the mean ε₂, smoothed by 0.1 eV, has peaks of 8.4 at 3.3 eV, 7.7 at 5.1 eV and 4.8 at 8.0 eV.", "Light of 589 nm lies above the direct gap, so the index there is the real part of a complex one, which we haven't tested and which can change fast with the wavelength. The mean index rises by 0.3164 from 656 to 486 nm, for an Abbe number of 5.8, which doesn't count, since the crystal absorbs at or near those wavelengths.", "Sunlight (AM1.5G) offers 18.2 mA/cm² above the band gap of 1.85 eV, of which a film 500 nm thick on a mirror, with no reflection at its front, absorbs 13.3. With only the radiative loss of a perfect absorber with that gap, a film's efficiency would be 18.9%.", "Spin–orbit coupling, which is left out, narrows the least direct gap by 0.16 eV, and may move the onsets by as much. The absorption at 589 nm could then be much stronger."]}, "run_times": {"this_property": ["HSE06 single point with band energies (15 atoms, 50 k-points, bands at 2 k-points): 83 s on 16 vCPUs (Intel Xeon).", "r²SCAN+rVV10 single point with independent-particle optics (15 atoms, 50 k-points, 196 bands, k·p interpolation between the k-points): 1.9 min on 4 vCPUs (Intel Xeon).", "r²SCAN+rVV10 single point with independent-particle optics (15 atoms, 50 k-points, 1 k-point for the optics, 44 empty bands): 54 s on 4 vCPUs (Intel Xeon).", "Together these used 33 vCPU-minutes."]}}